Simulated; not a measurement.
{"formula": "Fe2O(SO4)2·8H2O", "space_group": "P-1", "property": "magnetic ordering temperature, exchange couplings and magnons", "method": {"name": "r²SCAN+U+rVV10 (U = 2.5 eV on Fe) fit to collinear orders' energies, with a classical Monte Carlo", "program": "The DFT code and UppASD 6.0.2", "known_error": "On oxides and fluorides with a U it was mostly too low, and came within a quarter of the measured ordering temperature for 7 of 9 in our first test but only 1 of 11 in a second, where it gave 0.1 to 2 times the measured one, and it was far too high for a ferromagnetic iodide."}, "notes": ["These values belong to the calculated collinear order, which may well not be the real one, and another order would have others.", "The couplings are from the energies of collinear orders, with the relaxed crystal held. 16 runs were made, in cells of up to 148 atoms. The k-meshes have 8 to 18 points.", "The Curie–Weiss temperature is much rougher than an ordering temperature, and can have the wrong sign where couplings compete.", "A coupling's neighbours are the number of such pairs that an atom of its first site has, on average.", "With the same couplings, quantum spins S would have mean-field and Curie–Weiss temperatures (S + 1)/S times as large as these classical ones.", "With a U the couplings and magnons may still be too strong. Classical spins order too low, which can hide that in the temperature.", "An element's sites are numbered as they come in the structure.", "The remaining notes are on the crystal's structure and ground state.", "In our tests on oxides, the gap in r²SCAN with a U missed measured ones by 0.5 eV on average, and was about as often too wide as too narrow.", "r²SCAN+U+rVV10 can choose the wrong magnetic order, or give one to a crystal that really has none."], "values": {"curie_temperature_K": null, "mean_field_temperature_K": null, "curie_weiss_temperature_K": -518, "model_keeps_the_order": null, "magnon_bandwidth_meV": null, "mean_spins_with_what_they_induce_μB": {"Fe1": 5.0, "Fe2": 5.0}, "chief_couplings": [{"pair": "Fe1–Fe1", "distance_Å": 2.87, "neighbours": 1, "spins": "parallel", "J_meV": -1.6}, {"pair": "Fe1–Fe1", "distance_Å": 5.14, "neighbours": 1, "spins": "parallel", "J_meV": -1.8}, {"pair": "Fe1–Fe2", "distance_Å": 3.44, "neighbours": 1, "spins": "opposed", "J_meV": -61.9}, {"pair": "Fe1–Fe2", "distance_Å": 3.51, "neighbours": 1, "spins": "opposed", "J_meV": -66.8}, {"pair": "Fe1–Fe2", "distance_Å": 5.12, "neighbours": 1, "spins": "opposed", "J_meV": -0.8}, {"pair": "Fe2–Fe2", "distance_Å": 6.34, "neighbours": 1, "spins": "parallel", "J_meV": -5.5}]}, "structure": {"cell": {"a": 7.104, "b": 8.876, "c": 10.861, "alpha": 106.58, "beta": 89.07, "gamma": 91.28}, "sites": [["Fe", "2i", 0.1616, 0.1005, 0.0414], ["Fe", "2i", 0.199, 0.8287, 0.7355], ["H", "2i", 0.0079, 0.2631, 0.9028], ["H", "2i", 0.0761, 0.3063, 0.7227], ["H", "2i", 0.0178, 0.0538, 0.6771], ["H", "2i", 0.1427, 0.3762, 1.0061], ["H", "2i", 0.1433, 0.7058, 0.2678], ["H", "2i", 0.1599, 0.9734, 0.5642], ["H", "2i", 0.2443, 0.5985, -0.027], ["H", "2i", 0.2847, 0.3649, 0.5949], ["H", "2i", 0.2731, 0.1047, 0.433], ["H", "2i", 0.2961, 0.6479, 0.485], ["H", "2i", 0.3245, 0.5652, 0.7642], ["H", "2i", 0.3838, 0.3164, 0.7078], ["H", "2i", 0.3677, 0.5728, 0.0801], ["H", "2i", 0.3971, 0.959, 0.4236], ["H", "2i", 0.4718, 0.702, 0.8302], ["H", "2i", 0.4782, 0.711, 0.5698], ["S", "2i", 0.1927, 0.3717, 0.322], ["S", "2i", 0.4704, 0.9018, 0.1514], ["O", "2i", 0.0159, 0.6459, 0.6767], ["O", "2i", 0.0284, 0.7544, 0.2523], ["O", "2i", 0.0514, 0.2855, 0.9929], ["O", "2i", 0.0799, 0.9433, 0.8867], ["O", "2i", 0.0718, 0.951, 0.6303], ["O", "2i", 0.2452, 0.5364, 0.3382], ["O", "2i", 0.2667, 0.2744, 0.1955], ["O", "2i", 0.2873, 0.3827, 0.6879], ["O", "2i", 0.2746, 0.3149, 0.4243], ["O", "2i", 0.2789, 0.9401, 0.1191], ["O", "2i", 0.2889, 0.5176, 0.0087], ["O", "2i", 0.3127, 0.0324, 0.4795], ["O", "2i", 0.3376, 0.6782, 0.8153], ["O", "2i", 0.3429, 0.7251, 0.5635], ["O", "2i", 0.4157, 0.1474, 0.9684], ["O", "2i", 0.4423, 0.9559, 0.7592], ["O", "2i", 0.4543, 0.7762, 0.2139]], "relaxed_in": "r²SCAN+U+rVV10 (U = 2.5 eV on Fe)", "starting_structure": "a measured one from the Crystallography Open Database"}, "ground_state": {"method": "r²SCAN+U+rVV10", "program": "dft", "energy_above_hull_meV_per_atom": 4, "magnetic_order": "ferrimagnetic"}, "notes_on_the_results": {"notes": ["They are fitted to E = −Σ J e·e over pairs of unit vectors, so a positive J favours parallel spins. There are 9 couplings, out to 7.3 Å, which take in those of longer bonds. Of the couplings, 3 are too small to tell from none, and taken as none. The fit has no separate term for 2 bonds within that reach, the shortest at 7.10 Å, so their couplings are either missing or taken in by others. The fit misses the energies by 0.40 meV per spin, where those energies span 130 meV per spin.", "All of one atom's couplings add up to: Fe1 +126, Fe2 +124 meV. In such a sum each counts as positive where it favours this order. In the model, parallel spins lie 129 meV per spin above this order, with the structure held.", "Cooled in UppASD, the model ends in a spiral or canted state, 0.08 meV per spin below this order. That gain is 0.1% of the cooled state's energy. In that state the Fe1–Fe2 pairs at 5.12 Å that are opposed in this order have a mean cosine of +0.77, and the Fe1–Fe1 pairs at 5.14 Å that are parallel in this order have a mean cosine of −0.78. The gain is under twice what the fit misses its own energies by, so it doesn't show which state is really lower.", "In a classical Monte Carlo (UppASD) it is disordered even at a twenty-fifth of the 484 K of mean field, so no ordering temperature or magnons are given. Its couplings of over a twentieth of the strongest join the spins only into small groups.", "The remaining notes are on the crystal's structure and ground state.", "Its opposed Fe moments are equal, as in an antiferromagnet, and it counts as ferrimagnetic only because no symmetry relates their sites."]}, "run_times": {"this_property": ["r²SCAN+U+rVV10 single point, 16 runs (spin-polarised): from 20 s (74 atoms, 18 k-points) to 51 s (148 atoms, 8 k-points) on 16 vCPUs (AMD EPYC), summing to 10 min.", "UppASD, classical Heisenberg Monte Carlo temperature scan with the model's ground state and spin waves (4 spins and 9 couplings per cell, supercells of some thousands of spins): 38 s on 16 vCPUs (AMD EPYC).", "Together these used 2.9 vCPU-hours."]}}